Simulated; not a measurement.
{"material": "amorphous SiO₂/largely crystalline HfO₂ with an oxide layer of 75% Al and 25% Ac", "family": "dipole layers between amorphous silica and largely crystalline hafnia", "design": {"dopant": "Ac", "codopant": "Al", "share": 75}, "added_cations_1e14_per_cm2": {"Ac": 1.81, "Al": 5.44}, "method": "Learned potentials made this structure. NEP89 quenched the two films, and PET-MAD relaxed them, and then, with every mass set to 25 u, melted the middle of the stack at 5000 K, held it at 3200 K for 4.5 ps, cooled it to 1400 K in 9 ps and then to 100 K, and relaxed it. r²SCAN at 500 eV (PAW, Γ point, dipole correction) then relaxed it for up to 12 steps, towards 0.12 eV/Å. Atoms tagged 0 stayed where the potentials put them, and those tagged 2 moved as one body. The undoped stacks' and crystalline oxides' values were calculated beforehand in the DFT code, with the same PAW files. A threshold shift is the vacuum step of a blank, which is the same stack with a layer of HfO₂, less this stack's.", "check_against_measurements": "This method missed its check: for six elements, differences between mean shifts were 0.32 V off, where 0.25 was allowed and predicting no change gives 0.44. That supports a large change's direction, and not its size. The other quantities are unchecked. No measured shift was compared for Ac. Measured with Al alone, in other stacks: +40 mV for each 10¹⁴/cm² (Suarez-Segovia et al., IEEE Electron Device Letters), and +0.12 V for 0.56 nm of its oxide (Zheng et al., IEEE Transactions on Electron Devices, 2022).", "limits": "There is no silicon channel, gate metal or fixed charge, and the layer was put at the interface by hand. The potentials have no explicit long-range electrostatics. PET-MAD's energies favour large dipoles more than r²SCAN's do, so it probably exaggerates differences between layers. The slab's free faces can set its gap. The melt's height is fixed by an assumed volume for each oxide, which the added thickness mostly repeats.", "note": "This is one small glass. Its step scatters from glass to glass by 0.6 to 1.2 V, depending on the layer, so only the mean of many is a prediction. A state's shares are as the DFT code divides it among the atoms, and another division would give other shares.", "zero_of_the_shifts": "The blank only adds HfO₂ to HfO₂, which should shift nothing, yet its vacuum step lies 0.26 ± 0.05 V from that of the stack with no layer, for an unknown cause. So the zero of these shifts is unsure by about that much, and those from the blank were mostly more negative than the measured ones. This layer's mean shift is negative from the blank and positive from the stack with no layer, so the calculation doesn't show which way it moves a threshold.", "threshold_shift_of_all_cells_V": {"mean": -0.082, "standard_error": 0.082, "cells": 128, "mean_from_the_stack_with_no_layer": 0.183}, "r2SCAN": {"vacuum_step_hafnia_less_silica_eV": -1.348, "slab_gap_eV": 3.803, "highest_filled_state_shares": {"O": 0.95, "Si": 0.02, "Hf": 0.01, "Al": 0.01, "Ac": 0.0}, "lowest_empty_state_shares": {"O": 0.39, "Si": 0.0, "Hf": 0.61, "Al": 0.0, "Ac": 0.0}, "threshold_shift_V": -0.547, "largest_force_left_eV_per_angstrom": 0.094, "dopants": {"Ac": {"effective_coordination_number": 6.6, "oxygen_bond_angstrom": 2.581, "share_of_its_oxygens_on_Si": 0.53, "share_of_its_oxygens_on_Hf": 0.4}, "Al": {"effective_coordination_number": 4.08, "oxygen_bond_angstrom": 1.791, "share_of_its_oxygens_on_Si": 0.48, "share_of_its_oxygens_on_Hf": 0.62}}, "Si_O_Si_bridges": 41, "oxygens_on_one_Si": 14, "O_O_bonds": 0}, "structure_from_the_learned_potentials": {"cell_angstrom": [10.5, 10.5, 29.0], "elements": "O O O O Si Si O Si Si Si Si O O Si O O O O Si O O O Si O O O Si Si O Si Si Si Si O O O O Si O O O Si O Si O O O O Si O O O O O O Si Si O Si O O O O O Si O O O O Si O O Hf O O O O O O O O O O O O O O Hf O Hf O Hf O O Hf O O O O O Hf Hf O Hf O O O O O Hf O Hf Hf Hf O Hf O Hf O Hf O O O O O O Hf Hf Hf O Hf O O O Hf Hf Hf O O O O Hf Hf O Al O O O Al O O O O O O Ac Al Ac Al O O Al Al O", "tags": "11100110101111110100100100100100010101110111101110000011010011101010010111211112112221122211221212112121222222211222121212121112221211212112111211111111111111111111", "positions_angstrom": [[1.263, 3.529, 10.971], [1.404, 6.115, 11.045], [9.522, 3.05, 12.614], [1.158, 9.436, 7.389], [10.282, 9.322, 8.195], [8.16, 6.724, 11.695], [5.9, 8.036, 15.976], [3.871, 9.848, 6.703], [0.616, 2.914, 12.325], [7.702, 5.45, 6.655], [3.758, 0.199, 9.592], [5.049, 7.08, 11.25], [3.055, 0.259, 12.927], [0.47, 9.357, 16.876], [5.074, 9.211, 13.062], [9.576, 0.723, 14.376], [6.388, 6.367, 6.455], [4.033, 10.266, 15.344], [8.786, 3.986, 9.048], [4.925, 8.612, 6.533], [10.208, 4.712, 9.354], [4.45, 1.598, 9.025], [5.206, 7.167, 7.216], [9.413, 7.572, 11.116], [5.641, 7.363, 8.781], [8.546, 9.056, 5.615], [4.41, 8.498, 11.711], [4.771, 2.083, 7.511], [7.656, 3.997, 5.92], [1.173, 4.862, 10.034], [1.164, 9.407, 5.777], [3.706, 4.853, 8.111], [9.131, 0.048, 6.018], [4.839, 5.018, 9.366], [3.899, 6.18, 7.176], [8.097, 3.491, 10.442], [9.299, 10.493, 7.648], [8.241, 3.857, 12.024], [7.341, 1.126, 12.99], [7.27, 7.392, 12.786], [9.624, 7.906, 7.735], [10.009, 9.067, 11.264], [3.118, 5.314, 12.978], [8.422, 0.051, 13.477], [4.548, 9.669, 10.597], [0.422, 7.996, 5.369], [2.408, 0.534, 10.402], [7.194, 6.056, 10.526], [5.698, 6.294, 9.968], [3.931, 3.467, 7.28], [6.352, 2.299, 7.379], [4.395, 0.877, 6.468], [0.125, 0.099, 5.312], [2.744, 9.601, 5.518], [1.845, 8.713, 16.273], [1.825, 0.181, 11.878], [9.46, 7.758, 6.099], [9.889, 8.53, 16.039], [7.792, 2.586, 6.726], [8.871, 6.288, 5.879], [8.867, 5.356, 12.282], [8.944, 9.917, 12.075], [2.991, 7.897, 12.205], [8.246, 1.367, 5.736], [4.416, 0.039, 13.757], [8.867, 2.793, 7.937], [0.839, 1.354, 12.271], [2.251, 5.004, 8.81], [7.91, 5.144, 8.26], [2.138, 6.507, 12.46], [3.472, 9.816, 8.291], [10.351, 9.54, 9.76], [1.452, 2.144, 17.423], [3.495, 4.375, 17.774], [1.492, 9.447, 23.686], [5.544, 6.256, 19.456], [4.485, 4.244, 14.776], [8.64, 2.478, 19.906], [3.023, 5.864, 20.018], [6.734, 5.949, 23.688], [3.147, 9.469, 20.104], [2.735, 2.643, 15.616], [1.806, 7.697, 21.869], [9.549, 9.452, 23.636], [9.546, 5.956, 23.643], [8.482, 9.459, 20.077], [0.932, 3.883, 18.526], [5.586, 0.699, 23.257], [4.336, 4.206, 21.676], [8.178, 5.952, 22.166], [5.941, 5.324, 16.633], [4.161, 7.748, 19.563], [4.336, 0.699, 21.671], [7.062, 4.201, 21.873], [7.028, 5.719, 18.218], [7.061, 0.7, 21.872], [10.424, 2.834, 16.266], [4.292, 5.959, 23.634], [8.366, 5.883, 20.014], [7.711, 9.499, 14.491], [5.59, 4.201, 23.26], [4.228, 0.604, 19.364], [7.06, 7.701, 21.875], [4.415, 4.276, 19.633], [1.809, 0.699, 21.868], [9.588, 0.701, 21.682], [9.548, 2.45, 23.637], [6.735, 9.451, 23.688], [1.807, 4.203, 21.863], [2.924, 9.448, 22.152], [4.293, 9.452, 23.626], [9.512, 0.644, 19.451], [4.098, 8.563, 16.527], [0.344, 0.699, 23.263], [9.588, 4.203, 21.683], [5.586, 7.7, 23.261], [6.058, 1.116, 18.916], [0.344, 4.2, 23.264], [8.066, 6.316, 15.243], [0.342, 7.698, 23.267], [8.497, 4.261, 17.861], [1.49, 5.946, 23.687], [6.203, 3.848, 18.931], [1.491, 2.453, 23.68], [7.732, 2.4, 15.616], [3.51, 2.482, 19.97], [7.092, 2.368, 17.788], [2.927, 5.951, 22.155], [8.176, 9.451, 22.165], [4.294, 2.452, 23.625], [9.681, 4.282, 19.5], [6.735, 2.45, 23.684], [4.9, 9.173, 18.343], [8.635, 0.984, 17.608], [8.178, 2.45, 22.163], [9.37, 7.744, 19.465], [2.925, 2.452, 22.15], [5.336, 2.48, 16.682], [8.056, 7.491, 17.941], [9.589, 7.698, 21.682], [0.056, 9.154, 18.475], [1.868, 5.688, 18.134], [7.939, 8.134, 15.865], [4.336, 7.699, 21.673], [6.724, 2.272, 14.096], [5.041, 1.519, 14.145], [3.182, 7.253, 17.886], [0.247, 6.245, 19.182], [4.699, 4.124, 16.488], [1.076, 6.813, 13.677], [1.242, 3.628, 13.632], [0.502, 0.453, 16.599], [0.763, 1.352, 19.128], [1.198, 5.856, 16.23], [6.993, 3.757, 13.072], [5.642, 6.289, 14.106], [9.402, 1.407, 15.951], [9.747, 4.722, 14.994], [1.785, 7.223, 15.241], [3.538, 7.201, 15.123], [0.958, 9.323, 11.969], [4.034, 1.483, 15.998], [2.88, 3.938, 14.198], [3.252, 0.988, 17.586]]}, "structure_after_r2SCAN": {"cell_angstrom": [10.5, 10.5, 29.0], "elements": "O O O O Si Si O Si Si Si Si O O Si O O O O Si O O O Si O O O Si Si O Si Si Si Si O O O O Si O O O Si O Si O O O O Si O O O O O O Si Si O Si O O O O O Si O O O O Si O O Hf O O O O O O O O O O O O O O Hf O Hf O Hf O O Hf O O O O O Hf Hf O Hf O O O O O Hf O Hf Hf Hf O Hf O Hf O Hf O O O O O O Hf Hf Hf O Hf O O O Hf Hf Hf O O O O Hf Hf O Al O O O Al O O O O O O Ac Al Ac Al O O Al Al O", "tags": "11100110101111110100100100100100010101110111101110000011010011101010010111211112112221122211221212112121222222211222121212121112221211212112111211111111111111111111", "positions_angstrom": [[1.275, 3.479, 10.915], [1.411, 6.075, 11.038], [9.568, 3.06, 12.598], [1.158, 9.436, 7.389], [10.282, 9.322, 8.195], [8.197, 6.718, 11.65], [5.939, 7.967, 15.926], [3.871, 9.848, 6.703], [0.649, 2.866, 12.28], [7.702, 5.45, 6.655], [3.778, 0.19, 9.589], [5.08, 7.052, 11.243], [3.056, 0.23, 12.923], [0.52, 9.346, 16.766], [5.09, 9.178, 13.029], [9.628, 0.687, 14.31], [6.388, 6.367, 6.455], [4.087, 10.235, 15.303], [8.786, 3.986, 9.048], [4.925, 8.612, 6.533], [10.205, 4.712, 9.347], [4.45, 1.598, 9.025], [5.206, 7.167, 7.216], [9.452, 7.542, 11.042], [5.641, 7.363, 8.781], [8.546, 9.056, 5.615], [4.434, 8.474, 11.68], [4.771, 2.083, 7.511], [7.656, 3.997, 5.92], [1.173, 4.836, 10.021], [1.164, 9.407, 5.777], [3.706, 4.853, 8.111], [9.131, 0.048, 6.018], [4.85, 5.009, 9.351], [3.899, 6.18, 7.176], [8.105, 3.47, 10.432], [9.299, 10.493, 7.648], [8.275, 3.846, 12.005], [7.416, 1.171, 12.9], [7.342, 7.432, 12.738], [9.624, 7.906, 7.735], [10.024, 9.037, 11.246], [3.162, 5.278, 12.933], [8.435, 0.056, 13.437], [4.584, 9.654, 10.574], [0.422, 7.996, 5.369], [2.43, 0.495, 10.404], [7.21, 6.038, 10.501], [5.716, 6.279, 9.952], [3.931, 3.467, 7.28], [6.352, 2.299, 7.379], [4.395, 0.877, 6.468], [0.125, 0.099, 5.312], [2.744, 9.601, 5.518], [1.889, 8.684, 16.18], [1.828, 0.135, 11.871], [9.46, 7.758, 6.099], [9.91, 8.575, 15.92], [7.792, 2.586, 6.726], [8.871, 6.288, 5.879], [8.904, 5.346, 12.226], [8.943, 9.854, 12.063], [3.011, 7.867, 12.153], [8.246, 1.367, 5.736], [4.444, 0.008, 13.714], [8.867, 2.793, 7.937], [0.818, 1.302, 12.211], [2.251, 5.004, 8.81], [7.91, 5.144, 8.26], [2.175, 6.47, 12.43], [3.472, 9.816, 8.291], [10.367, 9.555, 9.756], [1.513, 2.129, 17.344], [3.571, 4.346, 17.695], [1.604, 9.423, 23.603], [5.62, 6.232, 19.338], [4.57, 4.151, 14.674], [8.729, 2.456, 19.832], [3.113, 5.831, 19.944], [6.846, 5.925, 23.606], [3.24, 9.443, 20.03], [2.81, 2.626, 15.571], [1.918, 7.672, 21.786], [9.662, 9.428, 23.553], [9.658, 5.932, 23.56], [8.573, 9.429, 20.002], [1.006, 3.85, 18.472], [5.699, 0.675, 23.174], [4.449, 4.182, 21.593], [8.291, 5.928, 22.084], [6.009, 5.239, 16.549], [4.245, 7.72, 19.476], [4.448, 0.675, 21.588], [7.174, 4.177, 21.79], [7.107, 5.696, 18.099], [7.173, 0.676, 21.79], [10.489, 2.812, 16.201], [4.404, 5.935, 23.551], [8.435, 5.866, 19.926], [7.654, 9.587, 14.482], [5.702, 4.176, 23.178], [4.314, 0.574, 19.282], [7.172, 7.677, 21.792], [4.51, 4.252, 19.542], [1.922, 0.675, 21.786], [9.701, 0.676, 21.6], [9.66, 2.426, 23.555], [6.847, 9.427, 23.606], [1.919, 4.179, 21.78], [3.036, 9.424, 22.07], [4.405, 9.428, 23.543], [9.589, 0.62, 19.368], [4.15, 8.518, 16.455], [0.456, 0.674, 23.181], [9.7, 4.179, 21.601], [5.698, 7.676, 23.178], [6.144, 1.081, 18.832], [0.457, 4.175, 23.182], [8.111, 6.329, 15.163], [0.454, 7.674, 23.184], [8.587, 4.252, 17.768], [1.603, 5.921, 23.604], [6.303, 3.826, 18.864], [1.603, 2.428, 23.597], [7.791, 2.368, 15.544], [3.605, 2.459, 19.896], [7.166, 2.342, 17.702], [3.039, 5.926, 22.073], [8.289, 9.427, 22.082], [4.406, 2.427, 23.542], [9.742, 4.268, 19.409], [6.847, 2.426, 23.602], [4.972, 9.143, 18.262], [8.715, 0.966, 17.531], [8.291, 2.426, 22.08], [9.438, 7.72, 19.361], [3.038, 2.428, 22.068], [5.4, 2.431, 16.612], [8.129, 7.477, 17.843], [9.701, 7.673, 21.6], [0.118, 9.111, 18.36], [1.942, 5.656, 18.081], [7.967, 8.14, 15.775], [4.448, 7.675, 21.59], [6.759, 2.266, 14.041], [5.094, 1.476, 14.07], [3.227, 7.236, 17.824], [0.321, 6.214, 19.12], [4.754, 4.064, 16.394], [1.114, 6.764, 13.644], [1.329, 3.548, 13.568], [0.583, 0.44, 16.508], [0.841, 1.293, 19.041], [1.241, 5.841, 16.202], [7.038, 3.771, 13.06], [5.682, 6.237, 14.021], [9.467, 1.393, 15.873], [9.808, 4.72, 14.912], [1.832, 7.181, 15.195], [3.576, 7.147, 15.073], [0.966, 9.274, 11.97], [4.092, 1.442, 15.946], [2.953, 3.879, 14.122], [3.323, 0.965, 17.53]]}, "run_times": ["melt and quench of 2 cells with the learned potential PET-MAD, 64 runs (164 atoms): 2,962 to 7,570 s each on 4 vCPUs (AMD EPYC).", "r²SCAN relaxation, 128 runs (164 atoms): 256 to 1,338 s each on 16 vCPUs (AMD EPYC, Intel Xeon).", "HSE06 single point, 4 runs (164 atoms): 573 to 1,251 s each on 16 vCPUs (AMD EPYC, Intel Xeon)."]}